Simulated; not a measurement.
{"formula": "LuNiC2", "space_group": "Amm2", "property": "sound speeds, the Debye temperature, and rough estimates of the thermal conductivity", "method": {"name": "Christoffel's equation for sound, starting from the crystal as relaxed in vdW-DF2", "program": "VASP 6.6.1", "run_in": "vdW-DF2", "by_quantity": ["Debye temperature, longitudinal speed of sound, transverse speed of sound: vdW-DF2, from the elastic constants"], "in_general": "The elastic constants, from strained cells in the ground state's own method, give the speeds and the Debye temperature. Cahill's model gives the conductivity of a glass, and Slack's formula a rough one for the crystal, with no scattering calculated and the anharmonicity guessed from Poisson's ratio. In our test on 51 measured crystals, with r²SCAN's elastic constants, Slack's was typically off by a factor of 2.6, either way. The ground state's own program gives the stresses. Our own scripts fit the elastic constants to them, and apply the published formulas."}, "values": {"longitudinal_sound_speed_of_a_polycrystal_in_km/s": 5.3, "shear_sound_speed_of_a_polycrystal_in_km/s": 3.02, "Debye_mean_of_the_sound_speeds_in_km/s": 3.32, "highest_sound_speed_in_any_direction_in_km/s": 6.26, "lowest_sound_speed_in_any_direction_in_km/s": 2.69, "acoustic_impedance_of_a_polycrystal_in_MRayl": 45.5, "Debye_temperature_from_the_elastic_constants_in_K": 426, "least_lattice_thermal_conductivity_at_300_K_by_Cahill's_model_in_W/(m_K)": 1.03, "lattice_thermal_conductivity_at_300_K_by_Slack's_formula_in_W/(m_K)": null}, "structure": {"cell": {"a": 3.572, "b": 4.546, "c": 6.137}, "sites": [["Lu", "2a", 0, 0, 0], ["Ni", "2b", 0.5, 0, 0.385], ["C", "4e", 0.5, 0.1497, 0.6973]], "relaxed_in": "vdW-DF2", "starting_structure": "a calculated one from the Materials Project"}, "notes_on_the_results": {"notes": ["Sound, from the elastic constants by VASP's vdW-DF2: in a polycrystal 5.30 km/s lengthwise and 3.02 in shear, from a bulk modulus of 137 GPa, a shear modulus of 78.1 GPa and a density of 8.59 g/cm³. Its acoustic impedance is 45.5 MRayl.", "The three waves' speeds in km/s are 4.69, 2.77 and 2.69 along a; 6.25, 3.38 and 2.69 along b; 5.56, 3.38 and 2.77 along c. Over all directions they range from 2.69 to 6.26.", "Debye temperature: 426 K, from a mean speed of 3.32 km/s, which is over the single crystal's directions and weights the slowest waves most.", "Cahill's model gives 1.03 W/(m K) at 300 K for the conductivity that its lattice would have as a glass, which is roughly the least that it could have.", "In vdW-DF2 it is a metal, whose electrons carry and scatter heat, so Slack's estimate is left out."]}, "run_times": {"this_calculation": ["The learned potential PET-OMat, finite-difference Hessian to precondition DFT's relaxation, 6 runs (4 atoms): 9 to 10 s each on 4 vCPUs (AMD EPYC), summing to 56 s.", "VASP, vdW-DF2 relaxation in a fixed cell for the elastic constants, 6 runs (4 atoms, 7,581 k-points): from 39 min (3 steps) to 70 min (4 steps) on 16 vCPUs, summing to 5.5 h.", "Together these used 88 vCPU-hours."]}}